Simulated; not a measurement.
{"subject": "Segregation of C to the coincidence interface of Ru(0001) with N-terminated wurtzite AlN(000-1)", "series": ["Guests at the coincidence interface of Ru(0001) with N-terminated wurtzite AlN(000-1), in which the guest changes", "C at the interfaces of Ru (hcp), in which the other material or the faces that meet changes"], "method": "Plane-wave PAW r²SCAN, at a cutoff of 510 eV, with no spin–orbit coupling, zero-point energy or entropy. The periodic cell has 156 sites and one guest for every 0.76 nm² of the interface, 9.4 Å from its images. Its size is fixed, and its second interface, whose atoms are held, is 15.0 Å away across the Ru. The learned potential PET-MAD proposed forms at the interface from 50 starts. r²SCAN relaxed 6 of those forms, mostly the likeliest to be lowest. The perfect crystal, in a cell of 96 sites, was searched likewise. The starts had the guest both on sites and in holes, and an atom that it replaces goes to the perfect crystal. A guest beside a vacancy wasn't tried, and a large one may lie lower there. Nor was it tried on the sites of the AlN or inside that, where it may lie lower. Relaxations ran to 0.015 eV/Å, looser than the program's default, on 6 k-points with a Gaussian smearing of 0.25 eV. Each energy is a single point on 31 k-points, at a smearing of 0.15 eV, with a search for lower electronic states, extrapolated to no smearing. In those the program solves a few k-points and interpolates to the rest, which isn't its default, and the search's trials take a coarser mesh. The other cells' meshes are about as dense. The other methods are such single points on r²SCAN's lowest structures, scaled to their own volume of Ru: PBEsol (480 eV, lengths × 0.9954) and RPBE (480 eV, lengths × 1.0116). Neighbours are an element's atoms up to 1.25 times as far as its nearest. A segregation energy is a form's energy less that of the guest's lowest form in the perfect crystal, so a negative one means that the interface binds it. Whether the guest would dissolve or precipitate isn't tested.", "known_errors": "In our tests on 6 cases at interfaces, twice the area moved the lowest segregation energy by 0.04 eV on average (8% of the mean size, and at most 0.11 eV), and the change in the work of separation by 0.07 eV on average (8% of the mean size, and at most 0.18 eV). Harder searches on other potentials found a form over 0.05 eV lower, in the bulk or at the interface, in none of 20 random cases, and on the faces in 4 of 20. None of those tests had a compound wire or SiO2. ", "lab_check": "Too few measurements could be compared to pass or fail our segregation energies at interfaces. Against the only one, a loosely measured enthalpy at Al's interface with Al₂O₃, r²SCAN bound the guest too weakly, by 57% of the measured size.", "clean_interface": {"method": "r²SCAN", "surface_cells_of_wire_and_partner": [4, 3], "angle_between_their_shortest_lattice_vectors_deg": 30.0, "wire_strain_percent": 0, "partner_principal_strains_percent": [0.5, 0.5], "wire_thickness_A": 15.0, "partner_thickness_A": 10.3, "wire_atoms_in_a_full_layer": 12, "wire_atoms_added_at_the_interface": 0, "wires_outer_layers": [{"atoms": 12, "spacing_from_the_partners_first_layer_A": 2.09}], "pairs_across_the_interface": {"Ru-Al": {"shortest_A": 2.83, "within_3.2_A": {"pairs_per_nm2": 11.8, "mean_A": 2.83}}, "Ru-N": {"shortest_A": 2.2, "within_2.6_A": {"pairs_per_nm2": 11.8, "mean_A": 2.2}}}, "work_of_separation_J_m2": 3.52, "work_of_parting_one_layer_within_the_wire_J_m2": 5.36, "found_by": "learned potentials' searches over translations and the number of the wire's atoms, with the lowest forms relaxed in r²SCAN. The orientation and termination were chosen, and the interface was kept sharp."}, "in_the_perfect_crystal": [{"form": "interstitial", "r²SCAN": {"nearest_site_of_the_clean_cell_A": 1.89, "guest_to_neighbours_A": {"Ru": [2.0, 2.0, 2.0, 2.0, 2.0, 2.0]}, "guest_Voronoi_volume_A3": 8.0, "largest_move_of_the_host_A": 0.11, "guest_Bader_charge_e": -0.9}}, {"form": "off its site, with one Ru site left empty 1.6 Å away", "r²SCAN": {"site_without_the_guest": {"neighbours": "12 Ru at a mean 2.67 Å", "Voronoi_volume_A3": 13.5}, "guest_off_that_site_A": 1.59, "guest_to_neighbours_A": {"Ru": [1.97, 1.97, 1.97, 1.98, 2.2]}, "guest_Voronoi_volume_A3": 11.5, "largest_move_of_the_host_A": 0.08, "guest_Bader_charge_e": -0.77, "above_the_lowest_eV": 1.9}}], "at_the_interface": [{"form": "interstitial, on the plane", "such_places_per_nm2": 11.84, "r²SCAN": {"nearest_site_of_the_clean_cell_A": 1.29, "guest_to_neighbours_A": {"N": [1.4]}, "guest_Voronoi_volume_A3": 8.7, "largest_move_of_the_host_A": 0.39, "guest_Bader_charge_e": -0.18, "segregation_energy_eV": -0.72}}, {"form": "interstitial, 1.9 Å from the plane", "such_places_per_nm2": 3.95, "r²SCAN": {"nearest_site_of_the_clean_cell_A": 1.79, "guest_to_neighbours_A": {"Ru": [1.93, 1.93, 1.93, 2.06, 2.06, 2.06]}, "guest_Voronoi_volume_A3": 8.0, "largest_move_of_the_host_A": 0.16, "guest_Bader_charge_e": -0.86, "segregation_energy_eV": -0.2}}, {"form": "interstitial, 1.8 Å from the plane", "such_places_per_nm2": 11.84, "r²SCAN": {"nearest_site_of_the_clean_cell_A": 1.66, "guest_to_neighbours_A": {"Ru": [1.91, 1.96, 1.97, 2.02, 2.08, 2.11]}, "guest_Voronoi_volume_A3": 8.1, "largest_move_of_the_host_A": 0.32, "guest_Bader_charge_e": -0.86, "segregation_energy_eV": -0.14}}, {"form": "interstitial, on the plane", "such_places_per_nm2": 11.84, "r²SCAN": {"nearest_site_of_the_clean_cell_A": 1.11, "guest_to_neighbours_A": {"N": [1.36]}, "guest_Voronoi_volume_A3": 8.7, "largest_move_of_the_host_A": 0.41, "guest_Bader_charge_e": -0.11, "segregation_energy_eV": -0.09}}, {"form": "in place of Ru, 1.4 Å from the plane (the roomiest site)", "such_places_per_nm2": 3.95, "r²SCAN": {"site_without_the_guest": {"neighbours": "9 Ru at a mean 2.65 Å, 3 N at a mean 2.80 Å and 3 Al at a mean 3.23 Å", "Voronoi_volume_A3": 13.7}, "guest_off_that_site_A": 1.0, "guest_to_neighbours_A": {"Ru": [2.0, 2.01, 2.03, 2.07, 2.48]}, "guest_Voronoi_volume_A3": 11.8, "largest_move_of_the_host_A": 0.28, "guest_Bader_charge_e": -0.68, "segregation_energy_eV": 0.03}}, {"form": "interstitial, 2.1 Å from the plane", "such_places_per_nm2": 3.95, "r²SCAN": {"nearest_site_of_the_clean_cell_A": 1.02, "guest_to_neighbours_A": {"Ru": [1.87, 1.95, 1.95, 1.95]}, "guest_Voronoi_volume_A3": 9.8, "largest_move_of_the_host_A": 0.85, "guest_Bader_charge_e": -0.66, "segregation_energy_eV": 0.07}}], "lowest_form": {"segregation_energy_eV": {"r²SCAN": -0.72, "PBEsol": -0.59, "RPBE": -0.58}, "agreement": "The methods agree on the sign. In r²SCAN, PBEsol and RPBE the interface binds the guest. They span 0.14 eV, or 19% of the largest."}, "cohesion": {"method": "The cell is parted between its two materials by 13 Å of vacuum, with a dipole correction, and relaxed. The change in the work of separation is the guest's energy on the faces less that in its lowest form at the interface (Rice and Wang's measure), so a positive one strengthens it and a negative one embrittles it. This is ideal brittle parting, with no plasticity, and it matters only as far as the guest gathers there. r²SCAN relaxed 4 of the potential's forms on the faces. The two materials stay joined at the cell's second interface.", "lab_check": "This sort missed its lab check, of the sign of a guest's effect on adhesion. With the guest in the lowest form that counted on either face, r²SCAN (in some cases r²SCAN+rVV10) had the right sign in 12 of 13 cases where it lowers a measured adhesion, and in 6 of 11 where it raises one (3 of 11 before we found values on oxides' faces unsound, and stopped counting them). With the guest kept on the wire's face those were 9 of 13 and 9 of 11. Most of the measurements are loose, and a bare face can be far more reactive than a real one.", "doubts": ["Some of these results are doubtful; see the notes after them."], "with_the_guest_on_the_face_of_the_wire": {"form": "added, 1.0 Å beyond the outermost plane of the face of Ru", "r²SCAN": {"guest_to_neighbours_A": {"Ru": [1.92, 1.92, 1.92]}, "largest_move_of_the_host_A": 0.12, "guest_Bader_charge_e": -0.67, "change_in_work_function_eV": 0.18, "segregation_energy_eV": -1.73}, "change_in_work_of_separation_eV_per_guest": {"r²SCAN": -1.01, "PBEsol": -1.0, "RPBE": -0.97}, "at_this_coverage": {"r²SCAN": {"J_m2": -0.21, "percent_of_the_clean_work": -6.0}}, "agreement": "The methods agree on the sign. In r²SCAN, PBEsol and RPBE it lowers the work of this parting, which isn't the easiest. They span 0.04 eV, or 4% of the largest."}, "with_the_guest_on_the_face_of_the_other_material": {"form": "added, 0.2 Å beyond the outermost plane of the face of AlN", "r²SCAN": {"guest_to_neighbours_A": {"N": [1.35, 1.43, 1.43]}, "largest_move_of_the_host_A": 0.7, "guest_Bader_charge_e": 1.16, "change_in_work_function_eV": 0.56}, "at_this_coverage": {"r²SCAN": {"J_m2": -0.39, "percent_of_the_clean_work": -11.0}}}, "notes_on_the_results": {"doubts": ["In r²SCAN, PBEsol and RPBE, on the faces, the cell without the guest is magnetic, and the guest can change its moments."]}}, "structure": {"about": "The lowest form at the interface, relaxed in r²SCAN, in Å, from the guest outwards. The interface is normal to z.", "cell": [[8.113, 4.684, 0.0], [-8.113, 4.684, 0.0], [0.0, 0.0, 25.293]], "atoms": "C 0.00 0.00 0.00; N -0.22 -0.38 1.33; Ru -1.39 -0.75 -1.11; Ru 1.51 -0.76 -1.01; Ru 0.02 1.81 -0.90; Al 0.73 1.23 1.79; Al 0.67 -2.05 1.71; Al -2.11 -0.44 1.71; N -0.25 2.66 1.15; N 2.49 1.15 1.16; Ru 0.08 0.13 -3.08; Ru 0.00 -3.13 -0.98; Ru 2.74 1.59 -0.97; N 2.42 -2.00 1.04; Ru -2.74 1.59 -0.99; N -2.96 1.12 1.13; N -2.92 -2.01 1.05; N -0.25 -3.54 1.14; Al 3.35 -0.45 1.65; Al -2.06 2.66 1.66; N 0.65 1.11 3.65; Ru -1.28 -2.27 -3.09; Ru 1.39 -2.25 -3.07; Ru -2.65 0.13 -3.09; Ru -1.30 2.43 -3.03; Ru -2.70 -2.92 -1.03; Ru 1.41 2.44 -3.02; Ru 2.72 -2.93 -1.03; Ru 2.78 0.12 -3.06; N -2.08 -0.48 3.59; N 0.63 -2.04 3.59; Al -0.27 -0.47 4.17; Ru -4.03 -0.69 -1.06; Ru 4.24 -0.67 -1.01; Al 0.63 4.25 1.65; Al 3.38 2.69 1.65; N 3.33 -0.49 3.56; N -2.08 2.64 3.57; Al -0.28 2.66 4.17; Al 2.46 1.09 4.17; Al -4.78 1.11 1.63; Al -2.99 1.08 4.15; Al 2.43 -2.05 4.16; N 5.14 -0.47 1.07; Ru -1.28 -0.66 -5.19; Ru 1.43 -0.65 -5.19; Ru 0.07 1.70 -5.18; Al -0.28 -3.61 4.15; Al -2.98 -2.05 4.16; Ru 0.08 -4.59 -3.06; Ru -4.01 -2.24 -3.08; N 0.62 4.21 3.56; N 3.35 2.66 3.56; Ru 4.12 -2.23 -3.07; N -5.69 -0.46 1.08; Ru 0.08 -3.00 -5.21; N -4.79 1.08 3.54; Ru -2.63 1.70 -5.21; N -0.30 -0.52 6.06; Ru 2.77 1.69 -5.20; Ru -5.35 0.13 -3.07; Ru 5.48 0.13 -3.07; Al 6.05 1.09 1.64; Ru -2.64 -2.99 -5.20; Ru -3.99 -0.65 -5.19; Ru 2.78 -2.99 -5.19; N 2.42 1.04 6.06; N -0.30 2.61 6.06; Al 5.13 -0.49 4.14; Ru 4.13 -0.65 -5.19; Ru -6.58 -0.66 -1.00; Al 0.61 1.05 6.63; N -3.01 1.04 6.04; N 2.41 -2.08 6.05; Ru 6.80 -0.68 -1.03; Al -2.10 -0.52 6.63; Al 0.60 -2.09 6.63; Al -5.69 -0.48 4.14; N -0.30 -3.64 6.04; N -3.00 -2.08 6.05; N 6.03 1.07 3.55; Ru 0.09 0.15 -7.33; Al -2.11 2.60 6.63; Al 3.31 -0.52 6.63; Ru -1.26 -2.19 -7.32; Ru 1.44 -2.19 -7.32; Ru -2.62 0.15 -7.32; Ru -1.26 2.50 -7.32; Ru 2.80 0.15 -7.32; Al 3.31 2.60 6.63; Al 0.61 4.17 6.63; Ru 1.44 2.49 -7.32; N 5.11 -0.52 6.04; Al -4.81 1.04 6.63; N -5.70 -0.52 6.04; Ru -6.69 -0.66 -5.18; Ru 6.84 -0.66 -5.18; N 0.57 1.00 8.53; Ru 0.09 -4.54 -7.33; Ru -3.96 -2.19 -7.33; Ru 4.14 -2.19 -7.33; N -2.12 -0.56 8.53; N 0.57 -2.13 8.53; Al 6.01 1.04 6.63; Ru -5.32 0.15 -7.33; N -2.13 2.55 8.53; N 3.29 -0.56 8.53; Ru 5.50 0.15 -7.33; Al -0.30 -0.56 9.15; N 3.28 2.55 8.53; N 0.58 4.12 8.53; Al 2.37 0.98 9.15; Al -0.33 2.58 9.15; Ru -1.25 -0.60 -9.46; Ru 1.45 -0.60 -9.46; Ru 0.11 1.73 -9.46; Al 2.37 -2.11 9.15; Al -3.04 0.98 9.15; N -4.83 1.00 8.53; Al -3.04 -2.11 9.15; Al -0.33 -3.70 9.15; Ru 0.11 -2.94 -9.46; Ru -2.59 1.74 -9.47; Ru 2.81 1.74 -9.47; Ru -2.60 -2.95 -9.47; Ru -3.95 -0.60 -9.46; Ru 2.81 -2.95 -9.47; Ru 4.15 -0.60 -9.47; N 5.98 1.00 8.53; Al 5.11 -0.56 9.15; Al -5.71 -0.56 9.15; Ru 0.11 0.18 -11.59; Ru -6.67 -0.60 -9.47; Ru 6.86 -0.61 -9.46; Ru -1.23 -0.57 11.65; Ru 1.48 -0.56 11.62; Ru 0.14 1.78 11.65; Ru -1.24 -2.15 -11.57; Ru -2.60 0.21 -11.58; Ru 1.49 -2.14 -11.58; Ru 2.80 0.21 -11.58; Ru -1.21 2.54 -11.58; Ru 1.47 2.54 -11.57; Ru 0.12 -2.90 11.65; Ru -2.58 1.79 11.65; Ru 2.83 1.79 11.65; Ru -2.57 -2.91 11.65; Ru -3.93 -0.56 11.62; Ru 2.84 -2.91 11.65; Ru 4.18 -0.57 11.65; Ru -3.92 -2.14 -11.58; Ru 0.10 -4.47 -11.58; Ru 4.17 -2.15 -11.57; Ru -5.30 0.17 -11.58; Ru 5.52 0.17 -11.58; Ru -6.64 -0.57 11.65; Ru 6.89 -0.56 11.62"}, "run_times": ["relaxations with the learned potential PET-MAD, which propose the guest's sites, 4 runs (96 to 156 atoms): 187 to 427 s each on 16 vCPUs (AMD EPYC).", "r²SCAN relaxation, 12 runs (96 to 157 atoms): 80 to 992 s each on 8 vCPUs (AMD EPYC, Intel Xeon).", "r²SCAN single point, with a search for lower electronic states, in the DFT code, 3 runs (96 to 97 atoms): 664 to 1,018 s each on 8 vCPUs (AMD EPYC).", "PBEsol stresses of the perfect crystal, for its lattice, in the DFT code (2 atoms): 13 s on 16 vCPUs (AMD EPYC).", "PBEsol single point, with a search for lower electronic states, in the DFT code, 2 runs (96 to 97 atoms): 578 to 591 s each on 8 vCPUs (AMD EPYC).", "RPBE stresses of the perfect crystal, for its lattice, in the DFT code (2 atoms): 13 s on 16 vCPUs (AMD EPYC).", "RPBE single point, with a search for lower electronic states, in the DFT code, 2 runs (96 to 97 atoms): 536 to 588 s each on 8 vCPUs (AMD EPYC).", "r²SCAN single point, with a search for lower electronic states, in the DFT code, 7 runs (156 to 157 atoms): 731 to 1,594 s each on 16 vCPUs (AMD EPYC, Intel Xeon).", "PBEsol single point, with a search for lower electronic states, in the DFT code, 3 runs (156 to 157 atoms): 25 to 106 s each on one H200.", "PBEsol single point, with a search for lower electronic states, in the DFT code (156 atoms): 506 s on 16 vCPUs (AMD EPYC).", "RPBE single point, with a search for lower electronic states, in the DFT code, 3 runs (156 to 157 atoms): 31 to 118 s each on one H200.", "RPBE single point, with a search for lower electronic states, in the DFT code (156 atoms): 441 s on 16 vCPUs (AMD EPYC).", "r²SCAN relaxation (156 atoms): 1,212 s on 16 vCPUs (AMD EPYC).", "r²SCAN relaxation, 4 runs (156 to 157 atoms): 37 to 95 s each on one H200.", "r²SCAN single point, with a search for lower electronic states, in the DFT code, 3 runs (156 to 157 atoms): 101 to 127 s each on one H200.", "r²SCAN relaxation, 2 runs (156 to 157 atoms): 64 to 82 s each on one H100.", "r²SCAN single point, with a search for lower electronic states, in the DFT code (157 atoms): 104 s on one H100.", "PBEsol single point, with a search for lower electronic states, in the DFT code (157 atoms): 78 s on one H100.", "RPBE single point, with a search for lower electronic states, in the DFT code (157 atoms): 72 s on one H100."]}